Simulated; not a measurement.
{"formula": "Ba2Pt5Si4", "space_group": "C2/m", "property": "plasma frequency and Fermi velocity", "method": {"name": "r²SCAN", "program": "The DFT code and BoltzTraP2 26.3.1", "known_error": "In our tests on 28 metals, its plasma frequencies missed the measured ones by 13% in the median and were mostly too high, most of all in the magnets Fe and FeSn, at 1.7 and 2.6 times the measured."}, "notes": ["BoltzTraP2 interpolated the bands from 1768 irreducible k-points. The sums over the Fermi surface are at 300 K, without spin–orbit coupling. The plasma frequency is Drude's, unscreened. All electrons are taken to have one mean free path λ, which isn't calculated. Correlations that make electrons heavier are left out."], "structure": {"cell": {"a": 10.599, "b": 7.079, "c": 7.521, "beta": 124.65}, "sites": [["Ba", "4i", 0.4216, 0, 0.1515], ["Pt", "2a", 0, 0, 0], ["Pt", "8j", 0.1665, 0.1991, 0.5858], ["Si", "4i", 0.0495, 0, 0.7194], ["Si", "4i", 0.2243, 0, 0.3639]], "relaxed_in": "r²SCAN", "starting_structure": "a calculated one from the Alexandria database"}, "values": {"plasma_frequency_eV": 3.22, "rms_fermi_velocity_1e5_m_per_s": 4.3, "resistivity_times_mean_free_path_1e-16_ohm_m2": 21.6, "lowest_plasma_frequency_eV": 3.13, "highest_plasma_frequency_eV": 3.36, "resistivity_times_mean_free_path_along_best_axis_1e-16_ohm_m2": 20.8, "resistivity_times_mean_free_path_along_worst_axis_1e-16_ohm_m2": 23.1}, "ground_state": {"method": "r²SCAN", "program": "dft", "energy_above_hull_meV_per_atom": 101, "magnetic_order": "none"}, "notes_on_the_results": {"notes": ["The plasma frequency is 3.36 eV at 4° from c, 3.16 along b and 3.13 at 4° from the normal to the bc plane, with a root mean square of 3.22. On their own k-mesh, these sums have 0.45 states per eV and atom at the Fermi level.", "The resistivity times λ is 20.8 × 10⁻¹⁶ Ω m² along b, 21.1 at 2° from c and 23.1 at 2° from the normal to the bc plane, with a harmonic mean of 21.6."]}, "run_times": {"this_property": ["r²SCAN single point with band energies, 8 runs (11 atoms, 6×6×6 k-mesh): from 14 s (bands at 320 k-points) to 44 s (bands at 884 k-points) on 16 vCPUs, summing to 3.2 min.", "BoltzTraP2, band interpolation and Boltzmann transport, 4 runs (11 atoms, 4 bands): from 3 s (97 irreducible k-points) to 18 s (1,768 irreducible k-points) on 4 vCPUs (AMD EPYC), summing to 31 s.", "Together these used 54 vCPU-minutes."]}}